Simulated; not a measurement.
{"formula": "K2NaAlP2", "space_group": "Ibam", "property": "surface energy and band edges", "of": {"face": "(0 1 1)", "termination": "P, with K at 0.48 Å beneath it as cut"}, "method": {"name": "r²SCAN+rVV10 on a slab, with HSE06 for the band edges that are marked so", "program": "dft", "known_error": "In our tests on ten faces, ionisation energies were on average 0.4 eV off in HSE06 and 0.8 in r²SCAN, and up to 1.1 and 1.7 too low (MgO), and seven faces' affinities 0.3 and 0.4 eV off on average, and up to 0.9 and 1.2; the surface energy is untested."}, "notes": ["The band edges are the crystal's own, and leave out the face's states in the gap.", "The cut breaks 7.7 K–P (3.38 Å), 3.9 Al–P (2.43 Å) and 3.9 Na–P (2.85 Å) bonds per nm², for the two new faces together.", "The slab is bare and stoichiometric. A learned potential (PET-OMat) chose its cut and starting positions, from which r²SCAN+rVV10 relaxed it, with its middle held. A reconstruction may have been missed.", "The remaining notes are on the crystal's structure and ground state.", "The gap in r²SCAN+rVV10 is typically 20 to 30% too narrow, by our tests."], "structure": {"cell": {"a": 6.558, "b": 14.485, "c": 6.253}, "sites": [["K", "8j", 0.2361, 0.1764, 0], ["Na", "4a", 0, 0, 0.25], ["Al", "4b", 0.5, 0, 0.25], ["P", "8j", 0.1989, 0.4079, 0]], "relaxed_in": "r²SCAN+rVV10", "starting_structure": "a calculated one from the Materials Project", "slab": {"atoms": 36, "thickness_A": 17.2, "surface_cell": {"a": 6.56, "b": 8.54, "gamma": 112.6}}}, "values": {"surface_energy_J_per_m2": 0.63, "ionisation_energy_eV": 3.89, "electron_affinity_eV": 1.75, "ionisation_energy_hse06_eV": 4.11, "electron_affinity_hse06_eV": 1.66, "gap_at_face_eV": 1.59, "filled_surface_states_above_valence_top_eV": 0.15, "empty_surface_states_below_conduction_bottom_eV": 0.39, "tensile_surface_stress_averaged_over_directions_N_per_m": 0.1, "outer_atoms_move_out_from_slab_middle_A": {"P": -0.22}}, "ground_state": {"method": "r²SCAN+rVV10", "program": "dft", "energy_above_hull_meV_per_atom": 0, "magnetic_order": "none"}, "run_times": {"this_property": ["The learned potential PET-OMat, first guess at the structure, which DFT may not use (12 atoms): 9 s on 4 vCPUs (AMD EPYC).", "The learned potential PET-OMat, screening and relaxations of candidate slabs, 3 runs (at most 128 atoms): from 44 s (1 face) to 5.3 min (13 faces) on 16 vCPUs (AMD EPYC), summing to 6.9 min.", "r²SCAN+rVV10 relaxation in a fixed cell, 6 runs (cell with vacuum): from 12 s (24 atoms, 9 k-points, 4 steps) to 29 s (36 atoms, 4 k-points, 5 steps) on 16 vCPUs, summing to 2.1 min.", "r²SCAN+rVV10 single point, 6 runs: from 13 s (12 atoms, 54 k-points) to 71 s (24 atoms, 16 k-points, cell with vacuum) on 4 vCPUs (Intel Xeon), summing to 3.1 min.", "r²SCAN+rVV10 single point, 6 runs (cell with vacuum): from 9 s (36 atoms, 16 k-points) to 31 s (36 atoms, 12 k-points) on 16 vCPUs, summing to 1.8 min.", "r²SCAN+rVV10 single point with band energies, 3 runs (cell with vacuum): from 27 s (36 atoms, 16 k-points, bands at 16 k-points) to 46 s (36 atoms, 12 k-points, bands at 20 k-points) on 16 vCPUs, summing to 1.7 min.", "r²SCAN+rVV10 single point with band energies (12 atoms, 32 k-points, bands at 1 k-point): 11 s on 4 vCPUs (Intel Xeon).", "HSE06 single point with band energies (12 atoms, 32 k-points, bands at 4 k-points): 31 s on 16 vCPUs (Intel Xeon).", "HSE06 single point, 3 runs (4 k-points, cell with vacuum): from 21 s (36 atoms) to 29 s (24 atoms) on 16 vCPUs, summing to 75 s.", "Together these used 4.0 vCPU-hours.", "These runs were for 3 cuts of its faces together."]}}